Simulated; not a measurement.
{"formula": "In2CrSnCl6", "space_group": "P-1", "property": "band gap", "method": {"name": "HSE06, without phonons or spin–orbit coupling, but for the values that name the coupling", "program": "dft", "known_error": "In our tests on 44 magnetic insulators of 3d metals, HSE06 missed the measured gap, mostly an edge of absorption, by 0.7 eV on average, and was usually too wide."}, "notes": ["Whether the gap is direct is judged in the zone of the magnetic cell, which is twice as large as the crystal's primitive cell and folds its bands.", "That is with the moments along c, and is only an estimate, since a magnet's band edges may be other states in the two methods.", "The remaining notes are on the crystal's structure and ground state.", "r²SCAN+U+rVV10 can choose the wrong magnetic order, or give one to a crystal that really has none.", "With a U, an order of the d orbitals can distort a crystal far more than it really does."], "caution": "The crystal's structure or ground state is in some doubt; see the notes after the results.", "structure": {"cell": {"a": 7.059, "b": 7.104, "c": 7.281, "alpha": 119.02, "beta": 116, "gamma": 90.66}, "sites": [["In", "2i", 0.2253, 0.7665, 0.4993], ["Cr", "1a", 0, 0, 0], ["Sn", "1e", 0.5, 0.5, 0], ["Cl", "2i", 0.1541, 0.6951, 0.9821], ["Cl", "2i", 0.2078, 0.2018, 0.4974], ["Cl", "2i", 0.3167, 0.1809, 0.0402]], "relaxed_in": "r²SCAN+U+rVV10 (U = 1 eV on Cr)", "starting_structure": "a calculated one from the Alexandria database"}, "values": {"band_gap_eV": 2.49, "gap_type": "indirect", "least_direct_gap_eV": 2.55, "band_gap_with_spin_orbit_eV": 2.48, "sizes_of_the_largest_moments_within_atomic_spheres_μB": {"Cr": 3.44}}, "ground_state": {"method": "r²SCAN+U+rVV10", "program": "dft", "energy_above_hull_meV_per_atom": 67, "band_gap_eV": 1.17, "band_gap_with_spin_orbit_eV": 1.16, "magnetic_order": "antiferromagnetic"}, "notes_on_the_results": {"notes": ["The gap with spin–orbit coupling is HSE06's, less the 0.01 eV that the coupling takes from the gap in r²SCAN+U+rVV10 on this structure.", "The remaining notes are on the crystal's structure and ground state.", "The crystal's relaxation began in space group R-3 with 10 atoms in the primitive cell, and didn't keep that symmetry.", "In rougher runs, whose k-points may differ, another magnetic order lies only 1.1 meV per Cr above the one that is given, and has a gap in r²SCAN+U+rVV10 that is about 0.4 eV narrower."]}, "run_times": {"this_property": ["HSE06 single point with band energies (20 atoms, 18 k-points, bands at 6 k-points, spin-polarised): 43 s on 32 vCPUs (Intel Xeon)."]}}